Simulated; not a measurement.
{"formula": "Sr6PdAu", "space_group": "R-3", "property": "magnetic ground state among collinear orders", "method": {"name": "r²SCAN", "program": "dft", "known_error": "On metals with no moment on V to Ni or in an f shell in our tests, it told rightly whether a magnet has a net moment or is an antiferromagnet in 4 of 7, gave moments to 7 of 18 that have no magnetic order, and made weak magnets' moments several times too large. Its competing phases and elements may have used any of our builds. Put on one zero, their energies agreed within 0.13 meV per atom in nine of ten, but about one magnetic run in fifty ended in another state."}, "notes": ["The values with spin–orbit coupling rest on a further run, with no atom moved and the spins started along c. All the others leave it out.", "The polarisation is averaged over about 0.1 eV."], "caution": "Some of these results are doubtful; see the notes after them.", "structure": {"cell": {"a": 7.555, "c": 21.745}, "sites": [["Sr", "18f", 0.0055, 0.3286, 0.0821], ["Pd", "3a", 0, 0, 0], ["Au", "3b", 0, 0, 0.5]], "relaxed_in": "r²SCAN", "starting_structure": "a calculated one from the Alexandria database"}, "values": {"magnetic_order": "ferromagnetic", "kind_of_order_is_decided_in_this_method": false, "net_moment_μB_per_formula_unit": 0.29, "magnetisation_T": 0.009, "spin_polarisation_at_fermi_level_percent": 5, "with_spin_orbit": {"net_spin_moment_μB_per_formula_unit": 0.42}, "without_it_on_the_same_k_points": {"net_spin_moment_μB_per_formula_unit": 0.43}, "list_of_orders": [{"order": "parallel spins", "energy_meV_per_magnetic_atom": 0}, {"order": "no moments", "energy_meV_per_magnetic_atom": 11.2}]}, "ground_state": {"method": "r²SCAN", "program": "dft", "energy_above_hull_meV_per_atom": 4}, "notes_on_the_results": {"notes": ["By their coarse meshes of k-points, the list's energies can be several meV off.", "The magnetic order is undecided, since no order with opposed spins was tried. The values are for parallel spins. The moment lies between the atoms. DFT often gives a metal weak moments that the real one lacks, so this one's may not be real.", "This is the lowest state found from two collinear starts. The list's distances and energies, per Pd or Au atom, are from rougher runs with fewer k-points, on the structure relaxed from parallel spins. With the two compared states relaxed and with the full k-points, the best other state lies 4.5 meV per Pd or Au atom higher. Most of the moment lies outside the spheres of the atoms that count as magnetic, so these energies aren't couplings between those atoms' spins.", "Its states at the Fermi level have no value with spin–orbit coupling, since the ground state and the further runs with it and without it don't all have the same net moment, which may or may not be the coupling's doing."]}}